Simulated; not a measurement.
{"formula": "NiTi3Sn2(PO4)6", "space_group": "R3", "property": "effective masses", "method": {"name": "r²SCAN+U without spin–orbit coupling or phonons, as the bare bands' conductivity masses, averaged over each edge's carriers at 300 K", "program": "The DFT code and BoltzTraP2 26.3.1"}, "notes": ["A carrier's mass is the harmonic mean over directions.", "The distance to the next band is the least at one k-point, among the states within 0.1 eV of the edge.", "A density-of-states mass is that of one band with both spins which would hold as many carriers.", "The moments are held in their order, which a real crystal may have lost at 300 K. Another order, even of nearly the same energy, can halve or double a heavy mass.", "Values are capped at 50 mₑ. A heavier mass is only rough, and the interpolation's noise can make it far too light.", "These masses can depend strongly on the U, and with the same U two codes differed by a quarter in one of our tests. Real carriers in such a crystal may hop as small polarons, which are left out.", "Coordinates of k are in the reciprocal axes of the conventional cell.", "The remaining notes are on the crystal's structure and ground state.", "In our tests on oxides of divalent Mn or Ni, the gap in r²SCAN with a U was mostly too narrow, by up to 1.8 eV.", "r²SCAN+U can choose the wrong magnetic order, or give one to a crystal that really has none."], "caution": "Some of these results are doubtful; see the notes after them.", "structure": {"cell": {"a": 8.331, "c": 23.293}, "sites": [["Ni", "3a", 0, 0, 0.0078], ["Ti", "3a", 0, 0, 0.1949], ["Ti", "3a", 0, 0, 0.4967], ["Ti", "3a", 0, 0, 0.7035], ["Sn", "3a", 0, 0, 0.3338], ["Sn", "3a", 0, 0, 0.877], ["P", "9b", 0.0036, 0.29, 0.0984], ["P", "9b", 0.0523, 0.6715, 0.2675], ["O", "9b", -0.006, 0.8069, 0.5449], ["O", "9b", 0.0644, 0.213, 0.7492], ["O", "9b", -0.0112, 0.8181, 0.2607], ["O", "9b", 0.0887, 0.235, 0.051], ["O", "9b", 0.1788, 0.7281, 0.3195], ["O", "9b", 0.1619, 0.4619, 0.8211], ["O", "9b", 0.1345, 0.4921, 0.1155], ["O", "9b", 0.1883, 0.733, 0.6088]], "relaxed_in": "r²SCAN+U (U = 2.4 eV on Ni and 1.4 eV on Ti)", "starting_structure": "a calculated one from the Materials Project"}, "values": {"electron_mass_mₑ": "over 50", "electron_density_of_states_mass_mₑ": 27, "effective_density_of_conduction_states_at_300_K_per_cm3": 3.6e+21, "conduction_bottom_at": "near k = (0, 0.33, 0.87)", "distance_to_the_next_conduction_band_of_its_spin_eV": 0.0, "distance_to_the_conduction_bottom_of_the_other_spin_eV": 0.0, "hole_mass_mₑ": 20, "hole_masses_by_direction_mₑ": {"in the ab plane": "over 50", "along c": 8.6}, "hole_density_of_states_mass_mₑ": 15, "effective_density_of_valence_states_at_300_K_per_cm3": 1.5e+21, "valence_top_at": "near k = (0, 0.33, 0.87)", "distance_to_the_next_valence_band_of_its_spin_eV": 0.0, "distance_to_the_valence_top_of_the_other_spin_eV": 0.04}, "ground_state": {"method": "r²SCAN+U", "program": "dft", "energy_above_hull_meV_per_atom": 4, "magnetic_order": "ferromagnetic", "kind_of_order_is_decided_in_this_method": false}, "notes_on_the_results": {"notes": ["Electrons, whose edge lies at a point near k = (0, 0.33, 0.87): 100 mₑ in all directions. Their density-of-states mass, that of one band with both spins which would hold as many carriers as all their valleys do, is 27.4 mₑ. At the edge's own wavevector, the next band of its spin lies 0.06 eV higher. Among the states within 0.1 eV of the edge, that vertical distance falls to zero. The other spin's edge lies at about the same level.", "Holes, whose edge lies at a point near k = (0, 0.33, 0.87): 59 mₑ in the ab plane and 8.58 along c, with a harmonic mean of 19.9. Their density-of-states mass, that of one band with both spins which would hold as many carriers as all their valleys do, is 15.0 mₑ. At the edge's own wavevector, the next band of its spin lies 0.09 eV lower. Among the states within 0.1 eV of the edge, that vertical distance falls to zero. The other spin's edge lies about 0.04 eV lower.", "HSE06 puts the conduction bottom at zone-boundary point k = (0, 0.5, 1), so the electrons' masses may differ from these.", "HSE06 puts the valence top at zone-boundary point k = (0, 0.5, 1), so the holes' masses may differ from these.", "The remaining notes are on the crystal's structure and ground state.", "The crystal's relaxation moved far from the starting structure.", "The lowest calculated mixture of competing phases rests on the fitted energy of Ni, with which that metal's compounds are usually off by 0.1 eV for each of its atoms, and seldom by over 0.3. Alloys and other metal-rich compounds of Ni are left out in r²SCAN+U, and one of them might lower the mixture.", "The magnetic order is undecided, since the lowest states are too close to rank with confidence. The spins lie 8.3 Å or more apart and hardly couple, so they would be paramagnetic at all but the lowest temperatures."], "on_the_method": {"known_error": "We have no test on magnets or on bands as narrow as its electrons' and holes', whose masses depend strongly on the functional and the U, and whose real carriers often hop as small polarons."}}, "run_times": {"this_property": ["r²SCAN+U single point with band energies, 7 runs (36 atoms, 128 k-points, spin-polarised): from 46 s (bands at 2 k-points) to 6.0 min (bands at 320 k-points) on 16 vCPUs (AMD EPYC), summing to 19 min.", "BoltzTraP2, band interpolation and Boltzmann transport (36 atoms, 29 bands, 200 irreducible k-points): 20 s on 4 vCPUs (AMD EPYC).", "Together these used 5.0 vCPU-hours."]}}